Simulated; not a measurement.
{"formula": "In4Se3", "space_group": "Pnnm", "property": "point defect", "of": {"defect": "P on Se's site", "site": ["Se", "4g", 0.3484, 0.0957, 0]}, "method": {"name": "r²SCAN+rVV10 supercell at one k-point, searched from several starting structures in PBEsol, corrected for its size, and set against HSE06's band edges", "program": "VASP 6.6.1, with our DFT code for the band edges and the permittivity, and pydefect 0.10.1 for the correction", "known_error": "Twenty-four acceptors' levels were 0.26 eV from measured ones on average, and mostly too deep; formation energies were 0.5 eV off for Schottky and Frenkel pairs, nearly all in halides, and a like calculation of neutral oxygen vacancies was 0.8 eV off."}, "notes": ["Only the nearest neighbours are listed, so longer bonds may be left out."], "caution": "Some of these results are doubtful; see the notes after them.", "structure": {"cell": {"a": 12.369, "b": 15.302, "c": 4.099}, "sites": [["In", "4g", 0.0251, 0.1865, 0], ["In", "4g", 0.1048, 0.4253, 0], ["In", "4g", 0.1434, 0.0327, 0], ["In", "4g", 0.1607, 0.7099, 0], ["Se", "4g", 0.3432, 0.4241, 0], ["Se", "4g", 0.3484, 0.0957, 0], ["Se", "4g", 0.3609, 0.7704, 0]], "relaxed_in": "r²SCAN+rVV10", "starting_structure": "a calculated one from the Materials Project"}, "values": {"host_band_gap_eV": 0.6, "stable_charges": [0, -1], "transition_levels": [{"charges": "0/-1", "above_valence_band_eV": 0.01, "below_conduction_band_eV": 0.59, "kind": "shallow acceptor"}], "formation_energy_with_fermi_level_at_valence_band_top_eV": {"0": 0.96, "-1": 0.96}, "formation_energy_with_fermi_level_in_mid_gap_eV": 0.67, "growth_for_these_energies": {"favours_the_defect": "most", "chemical_potentials_from_elements_at_0_K_eV": {"P": -0.7, "Se": -1.31}, "in_equilibrium_with": ["the phases into which the crystal would decompose, in its place", "solid InSe from the Materials Project", "solid InP from the Materials Project"]}}, "ground_state": {"method": "r²SCAN+rVV10", "program": "our DFT code", "energy_above_hull_meV_per_atom": 9, "magnetic_order": "none"}, "notes_on_the_results": {"notes": ["Charges from +1 to −1 were calculated, in a supercell of 84 atoms whose images lie 12.3 Å apart. There, at one mean-value k-point, away from Γ, VASP relaxed twelve defect structures with PBEsol, and then, with r²SCAN+rVV10, the best at each charge that the defect held. A relaxation stops, often at its first step in the second functional, once it is predicted to gain under 4 meV more in the first or 8 meV in the second, and that gain is counted. One that runs out of steps may have up to 50 meV left. The size correction (after Kumagai and Oba) uses a static permittivity of 22 to 31 by axis, from our DFT code's perturbation theory with r²SCAN. That functional gives this crystal a direct gap of only 0.44 eV, so the permittivity is a rough one, from a coarse k-mesh that avoids the points of high symmetry. Of three sites it is on the one that is lowest at a charge of −1, by 0.04 and 0.24 eV in PBEsol. Its other charges were started only there, and on another site its levels may differ.", "Aligned by the mean electrostatic potential, HSE06's valence-band top lies 0.11 eV below r²SCAN+rVV10's, and its conduction-band bottom 0.08 eV above r²SCAN+rVV10's, whose gap is 0.40 eV with the supercell's settings. Unless it is said below, a deep level stays put while those edges move, so its depth changes by that edge's shift.", "The level (0/−1) is shallow: no deeper state of its hole was found by a search that began in PBEsol, and a hydrogen-like model with a calculated band mass of 0.29 free-electron masses binds it by under 0.01 eV.", "At a charge of −1, it has 5 In at 2.58 to 3.12 Å, where Se had 3 In at 2.70 Å.", "These energies put the crystal 9 meV per atom above its competing phases of other formulas, which is within the functional's error, so it is taken as level with them, which narrows the chemical potentials' range or fixes them.", "With the Fermi level at the valence-band top, the formation energy is 2.65 eV at a charge of +1. By these runs that charge is never stable, and in a larger cell the defect may not keep it.", "The remaining notes are on the crystal's structure and ground state.", "In r²SCAN+rVV10, a gap as narrow as this crystal's is often half the real one, or less."]}, "run_times": {"this_property": ["Our DFT code, r²SCAN single point (28 atoms, 12 k-points): 23 s on 4 vCPUs (AMD EPYC).", "Our DFT code, r²SCAN single point (28 atoms, 60 k-points): 19 s on 16 vCPUs (AMD EPYC).", "Our DFT code, r²SCAN single point with band energies, 4 runs (28 atoms, 32 k-points): from 16 s (bands at 7 k-points) to 42 s (bands at 70 k-points) on 16 vCPUs (AMD EPYC), summing to 95 s.", "Our DFT code, r²SCAN single point with band energies (28 atoms, 24 k-points, bands at 4 k-points): 49 s on 4 vCPUs (Intel Xeon Platinum 8488C).", "Our DFT code, HSE06 single point with band energies (28 atoms, 12 k-points, bands at 3 k-points): 3.5 min on 32 vCPUs (Intel Xeon).", "Our DFT code, r²SCAN DFPT permittivity and Born charges with their ground state (28 atoms, 12 k-points): 12 min on 16 vCPUs (AMD EPYC).", "Our DFT code, r²SCAN DFPT Γ-point phonons with their ground state (28 atoms, 12 k-points): 4.1 min on one H100 GPU.", "pydefect, finite-size charge corrections, 11 runs: 2 s each on 4 vCPUs, summing to 22 s.", "Its runs, timed or not, include those on the perfect crystal, and any on an element, but not those behind its hull of competing phases."]}}